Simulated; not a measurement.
{"formula": "Hf6IrN", "space_group": "P-1", "property": "relaxed structure and formation energy", "method": {"name": "r²SCAN", "program": "dft", "known_error": "On alloys and other crystals with few anions or none in our tests, it missed measured formation enthalpies by 0.05 eV per atom and volumes by 1.5% on average. Its competing phases and elements may have used any of our builds. Put on one zero, their energies agreed within 0.13 meV per atom in nine of ten, but about one magnetic run in fifty ended in another state."}, "notes": ["A learned potential took the relaxation's first steps, and DFT finished it. No distortion of lower symmetry was looked for, except any that an order of spins or orbitals brings, so the crystal may be unstable against one.", "The values with spin–orbit coupling rest on a further run, with no atom moved. All the others leave it out.", "The hull is built from a list of measured and predicted phases of these elements, in the same method. Most of those were relaxed by a learned potential and then loosely by DFT, which in a few left the potential's cell as it was.", "In our tests the cohesive energies of 22 transition metals missed by 0.4 eV per atom on average, and a compound carries its elements' errors in proportion.", "The states at the Fermi level are averaged over about 0.1 eV.", "A label such as Hf1 counts that element's sites, in the structure's order.", "The formation energy is relative to hcp Hf, fcc Ir and N₂ molecules.", "Our list of phases has no other structure of this formula, so none was compared."], "structure": {"cell": {"a": 4.997, "b": 5.673, "c": 5.82, "alpha": 97.64, "beta": 113.81, "gamma": 91.26}, "sites": [["Hf", "2i", 0.1051, 0.6319, 0.2434], ["Hf", "2i", 0.2614, 0.1722, 0.5154], ["Hf", "2i", 0.4381, 0.7075, 0.8437], ["Ir", "1a", 0, 0, 0], ["N", "1h", 0.5, 0.5, 0.5]], "relaxed_in": "r²SCAN", "before_relaxation": {"source": "a calculated one from the Alexandria database", "space_group": "P-1", "cell": {"a": 5.024, "b": 5.687, "c": 5.84, "alpha": 97.88, "beta": 113.72, "gamma": 91.22}, "sites": [["Hf", "2i", 0.1042, 0.6307, 0.2449], ["Hf", "2i", 0.2634, 0.1717, 0.5155], ["Hf", "2i", 0.4388, 0.7079, 0.8446], ["Ir", "1a", 0, 0, 0], ["N", "1h", 0.5, 0.5, 0.5]]}}, "values": {"formation_energy_eV_per_atom": -0.739, "energy_above_hull_meV_per_atom": 94, "cohesive_energy_eV_per_atom": 7.0, "band_gap_eV": 0.0, "states_at_fermi_level_per_eV_per_atom": 0.46, "unenhanced_sommerfeld_coefficient_mJ_per_K2_per_mol_of_atoms": 1.09, "density_g_per_cm3": 14.22, "volume_Å3_per_atom": 18.64, "magnetic_order": "none", "formation_energy_with_spin_orbit_eV_per_atom": -0.742, "band_gap_with_spin_orbit_eV": 0.0, "states_at_fermi_level_with_spin_orbit_per_eV_per_atom": 0.46, "dimensions_of_bonding": 3, "is_polar": false, "nearest_neighbours_Å": {"Hf–N": 2.16, "Hf–Ir": 2.62}, "neighbours": {"Hf1": "1 N at 2.16 Å, 1 Ir at 2.62 Å and 10 Hf at 2.79 to 3.42 Å", "Hf2": "1 N at 2.22 Å, 1 Ir at 2.77 Å and 11 Hf at 2.88 to 3.41 Å", "Hf3": "1 N at 2.32 Å, 2 Ir at 2.97 and 3.12 Å and 12 Hf at 3.09 to 3.48 Å", "Ir": "8 Hf at 2.62 to 3.12 Å [cube]", "N": "6 Hf (2 at 2.16, 2 at 2.22 and 2 at 2.32 Å) [NHf₆ octahedron, angles 87 to 93°]"}, "lowest_mixture_of_other_formulas": [{"formula": "Hf2Ir", "space_group": "Pnma", "share_of_atoms": 0.375, "formation_energy_eV_per_atom": -0.812, "structure_is_from": "OQMD"}, {"formula": "Hf3N", "space_group": "P6_322", "share_of_atoms": 0.333, "formation_energy_eV_per_atom": -1.051, "structure_is_from": "Alexandria"}, {"formula": "Hf6N", "space_group": "P-31c", "share_of_atoms": 0.292, "formation_energy_eV_per_atom": -0.611, "structure_is_from": "OQMD"}], "energy_above_that_mixture_meV_per_atom": 94}, "notes_on_the_results": {"notes": ["No lower state came from starting with parallel spins."]}, "run_times": {"relaxation_and_ground_state": ["The learned potential PET-MAD, first guess at the structure, which DFT may not use (8 atoms): 14 s on 4 vCPUs (AMD EPYC).", "r²SCAN single point, 2 runs (8 atoms): 29 s (60 k-points, spin-polarised) and 31 s (210 k-points, light settings) on 4 vCPUs (Intel Xeon).", "r²SCAN single point, 3 runs (8 atoms): from 25 s (210 k-points, spin-polarised, light settings) to 31 s (640 k-points) on 16 vCPUs (Intel Xeon), summing to 82 s.", "r²SCAN relaxation (8 atoms, 288 k-points, 7 steps): 44 s on 16 vCPUs (Intel Xeon).", "r²SCAN single point with band energies (8 atoms, 336 k-points, bands at 775 k-points): 50 s on 16 vCPUs (Intel Xeon).", "r²SCAN single point with density of states (8 atoms, 150 k-points, 1,200-point k-mesh for the density of states): 34 s on 16 vCPUs (Intel Xeon).", "r²SCAN+SOC single point with density of states (8 atoms, 150 k-points, 1,200-point k-mesh for the density of states): 2.4 min on 16 vCPUs (Intel Xeon).", "Together these used 99 vCPU-minutes."]}}